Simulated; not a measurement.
{"formula": "YC2", "space_group": "C2/m", "property": "orbital make-up of the electronic states", "method": {"name": "r²SCAN, with Löwdin's projections of the states", "program": "our DFT code", "known_error": "In our tests on 61 crystals, our DFT code and VASP agreed within 0.05 eV on a centre and 1 point on a share nine times in ten, but another choice of orbitals often changes a share by 10 to 60% of itself, and typically moves a centre by 0.1 eV, or by 0.3 for an early metal's d and 0.7 for a metal's p."}, "notes": ["Our DFT code projects the states on free atoms' orbitals, made orthogonal by Löwdin's method, and our own script averages over energy, so counts and shares are approximate.", "A shell's centre is the mean energy of the middle 80% of its filled states, over all its element's atoms, and its marks are the means around their 10% and 90% points. Its count includes its share of the bonds, so a formally empty shell has one too.", "Energies are from the Fermi level, and states are counted down to −17 eV. A shell may have gaps between its marks, so its centre is a mean and needn't be a level. Weight in a distant band can pull a mark far out, and the centre too.", "Densities of states are of both spins, and are converged to about 5%, except beside narrow peaks and in dips. Those at the Fermi level are averaged over about 0.1 eV, so beside a steep edge they take in its tail.", "The rest of the states lies in shells that aren't named, such as most elements' outer s, or in no orbital, as between the atoms. Most metals' empty p shells aren't projected on, so their neighbours' counts and shares take in part of that weight.", "The d shell of Y is wide enough to take in part of the neighbours' states, so its weight in the filled states and at the Fermi level can be too high."], "values": {"filled_shells": {"Y 4d": {"electrons_per_atom": 1.8, "centre_eV": -3.44, "lower_mark_eV": -8.3, "upper_mark_eV": -0.7}, "C 2p": {"electrons_per_atom": 3.2, "centre_eV": -5.47, "lower_mark_eV": -12.2, "upper_mark_eV": -1.3}}, "states_at_the_fermi_level_per_eV_per_atom": 0.088, "mean_states_per_eV_per_atom_in_ranges_from_the_fermi_level": {"−1.5 to 0 eV": 0.29, "−0.3 to 0 eV": 0.098, "0 to 0.3 eV": 0.082, "0 to 1.5 eV": 0.17}, "shares_at_the_fermi_level_percent": {"Y 4d": 48, "C 2p": 46, "the rest": 5}, "states_at_the_fermi_level_per_eV_per_atom_of_its_element": {"Y 4d": 0.13, "C 2p": 0.061}}, "structure": {"cell": {"a": 5.167, "b": 5.081, "c": 6.133, "beta": 100.17}, "sites": [["Y", "4i", 0.206, 0, 0.2999], ["C", "4i", 0.2867, 0, 0.6914], ["C", "4i", 0.4077, 0, 0.9105]], "relaxed_in": "r²SCAN", "starting_structure": "a calculated one from the Open Quantum Materials Database"}, "ground_state": {"method": "r²SCAN", "program": "our DFT code", "energy_above_hull_meV_per_atom": 33, "magnetic_order": "none"}, "notes_on_the_results": {"notes": ["Within 1.5 eV of the Fermi level the density of states, per eV and atom and averaged over about 0.1 eV, is highest (0.57) at −0.90 eV. It stays above half of that from −1.23 to −0.58 eV. Within 1.5 eV of the Fermi level it is lowest (0.077) at +0.05 eV."]}, "run_times": {"this_property": ["Our DFT code, r²SCAN single point with density of states (6 atoms, 600 k-points, 3,564-point k-mesh for the density of states): 15 s on 16 vCPUs (AMD EPYC)."]}}